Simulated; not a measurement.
{"material": "amorphous Zn₄₂Ge₂₉W₂₀Ga₉ oxide", "nominal_atomic_percent": {"Ga": 3.29, "Ge": 10.6, "O": 63.44, "W": 7.31, "Zn": 15.36}, "how_its_cells_were_made": "The learned potential PET-MAD-S 1.6 cooled 6 melts of about 100 atoms (starting temperature 2900 to 3800 K) at 64 to 83 K/ps, with its pressure corrected to DFT's, to 45% of their starting temperature, and then to 300 K in a few ps. VASP, in r²SCAN+rVV10 without spin, then relaxed each glass's atoms and volume at 0 K. Springs kept the hot anions from pairing. So fast a quench leaves more disorder than a real glass has, and the composition may really crystallise or unmix.", "cells": 6, "density": {"method": "The volume that VASP's r²SCAN+rVV10 gave after the learned potential's quench.", "known_error": "It was 4% from the measured density (root mean square) in 45 oxide glasses and dense films.", "g_per_cm3": 5.4}, "thermal_conductivity": {"method": "Calculated by the harmonic theory of Allen and Feldman, in r²SCAN+rVV10 without spin, by our plane-wave PAW DFT code. That relaxed each cell's atoms again at its volume, to 0.003 eV/Å, and found its force constants by perturbation theory, at 500 eV and Γ. They were interpolated to 4×4×4 wavevectors, with the long-ranged forces of the Born charges. A mode's diffusivity sums its couplings to the others by the heat flux, and we gave that sum's delta function a Gaussian's standard deviation of 1 to 1.1 meV, which is four spacings of the lower half of the modes. The modes have Bose–Einstein statistics, and the structure is frozen at every temperature. Anharmonicity, the long free paths of sound waves, any electrons' heat and a film's interfaces are left out.", "known_error": "It usually reads low, and it failed its check on films. For about 55 bulk oxide glasses at room temperature, it gave a median 0.8 of the measured value, and 0.65 to 1.1 for eight in ten. About a quarter of those were measured as diffusivities, which we multiplied by our own heat capacities. For 19 oxide and nitride films the median was 0.8 too, but that range was 0.5 to 1.6, and it predicted the changes between one laboratory's films no better than assuming none. In–Zn and In–Ga–Zn oxides read 0.45 to 0.75, and no oxide of Hf or Zr could be checked. Other temperatures are nearly unchecked, and the cold values can be much lower still, as Si₃N₄'s was at 100 K.", "numerical_tests": "In tests on three to fourteen oxide cells each, other k-points, a higher cutoff or HSE06 moved the value at 300 K by under 2%. Twice the atoms moved Al₂O₃'s by 2%, and SiO₂'s by −1 ± 8%. VASP's force constants, with our own sum, agreed within 3% in two cells.", "at_300_k_w_per_m_k": 0.609, "its_standard_error_over_the_cells": 0.01, "by_cell_at_300_k_w_per_m_k": {"1": 0.569, "2": 0.566, "3": 0.634, "4": 0.637, "5": 0.609, "6": 0.64}, "thermal_diffusivity_at_300_k_mm2_per_s": 0.266, "by_temperature_w_per_m_k": {"100 K": 0.367, "150 K": 0.468, "200 K": 0.532, "250 K": 0.577, "300 K": 0.609, "400 K": 0.651, "500 K": 0.676, "600 K": 0.692}}, "minimum_thermal_conductivity": {"method": "Cahill and Pohl's formula, for comparison, with the speeds of sound from Voigt's averages of VASP's r²SCAN+rVV10 elastic constants. For those a learned potential proposed how the ions follow a strain.", "known_error": "For about 75 oxides and nitrides, the value at 300 K was a median 1.0 times the measured one, and 0.7 to 1.6 for eight in ten. Such cells' Young's moduli average about a fifth under the measured ones, so the speeds are probably a tenth low.", "longitudinal_and_transverse_speeds_km_per_s": [4.05, 2.2], "at_300_k_w_per_m_k": 0.77, "at_high_temperature_w_per_m_k": 0.83}, "thermodynamics": {"method": "Our harmonic sums over the same r²SCAN+rVV10 modes of our DFT code, at constant volume.", "known_error": "They weren't checked against measurements. They leave out anharmonicity, expansion, the glass transition and the configurational entropy.", "heat_capacity_j_per_g_k": {"100 K": 0.197, "150 K": 0.279, "200 K": 0.341, "250 K": 0.388, "300 K": 0.424, "400 K": 0.473, "500 K": 0.502, "600 K": 0.521}, "vibrational_entropy_at_300_k_j_per_k_and_mole_of_atoms": 21.2, "zero_point_energy_mev_per_atom": 70.9}, "vibrations": {"method": "Our sums over the same harmonic r²SCAN+rVV10 modes and Allen–Feldman diffusivities of our DFT code, with the cells pooled. A participation ratio is 1 where all atoms share a mode's energy equally.", "known_error": "They weren't checked against measurements. In four cells of various glasses, VASP's wavenumbers agreed within about 5 cm⁻¹ (root mean square). So small a cell describes the lowest band poorly, and overstates a localised mode's participation ratio.", "columns": ["per cent of the modes", "their mean diffusivity in mm²/s", "per cent of the conductivity at 300 K", "their mean participation ratio at Γ", "per cent of the infrared intensity at Γ, by the Born charges of every cell"], "by_wavenumber_per_cm": {"0 to 100": [12.0, 0.461, 27.8, 0.28, 0.8], "100 to 200": [19.9, 0.33, 32.0, 0.37, 4.5], "200 to 300": [16.5, 0.252, 18.8, 0.41, 9.4], "300 to 400": [13.0, 0.173, 9.2, 0.31, 9.5], "400 to 500": [9.6, 0.13, 4.4, 0.19, 12.3], "500 to 600": [7.3, 0.132, 2.9, 0.14, 11.4], "600 to 700": [3.8, 0.089, 0.8, 0.07, 10.6], "700 to 800": [6.7, 0.149, 1.9, 0.11, 20.2], "800 to 900": [6.5, 0.179, 1.7, 0.13, 16.3], "900 to 1000": [4.4, 0.111, 0.6, 0.08, 4.9], "1000 to 1100": [0.3, 0.01, 0.0, 0.03, 0.2]}}, "dielectric_response": {"method": "Perturbation theory in r²SCAN+rVV10 by our DFT code, on a shifted 2×2×2 mesh, with the ions' part from the harmonic modes at Γ. One soft mode can dominate that part in a cell, so these are medians over every cell.", "known_error": "These weren't themselves checked against measurements. In 356 oxide cells both constants were a median 2% above those of a method in VASP, whose static constant erred by about 25% against measured oxides. That one was 1.6 to 1.8 times too high for five of nine films with much La or Zr, and only 0.4 to 0.6 of the four highest measured constants, those of Nb₂O₅, SrTa₂O₆, LaLuO₃ and a bismuth borate.", "electronic_dielectric_constant": 3.55, "static_dielectric_constant": 10.8, "mean_born_charges_e": {"Ga": 3.22, "Ge": 3.55, "O": -1.89, "W": 5.06, "Zn": 2.28}}, "run_times": ["r²SCAN+rVV10 relaxation, perturbation theory with a field and Allen–Feldman sums in our DFT code, 6 runs (98 to 102 atoms): 584 to 764 s each on 16 vCPUs (AMD EPYC)."]}